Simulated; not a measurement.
{"formula": "Rb2Pu2ZrS6", "space_group": "C2/m", "property": "magnetic ground state among collinear orders", "method": {"name": "r²SCAN+rVV10", "program": "dft", "known_error": "On compounds of Ce, Yb and the actinides in our tests, it told rightly whether a magnet has a net moment or is an antiferromagnet in 29 of 41, and gave moments to 30 of 43 that have no magnetic order."}, "notes": ["The moments are spins alone, and a site's is that within a sphere whose radius is about 0.4 of its atom's shortest bond.", "A label such as S1 counts that element's sites, in the structure's order.", "The values with spin–orbit coupling rest on a further run, with no atom moved and the spins started along c. All the others leave it out. A small change in an actinide's spin doesn't show that the coupling matters little.", "A partly filled 5f shell has several states in r²SCAN, and a calculation can end in one that is up to 0.1 eV per atom above the lowest, with another gap and another ranking of the magnetic orders.", "The moments on plutonium are the spins alone, without the orbital moment, which opposes the spin and is usually as large or larger. The real moments on plutonium, and their order, may be quite different, or they may vanish. With five 5f electrons plutonium's real moment is about 1 μB at most, and with six it is zero, so a larger spin here doesn't mean a larger real moment.", "r²SCAN puts the filled 5f levels of plutonium too high and the empty ones too low, so the real gap may be much wider than r²SCAN's.", "With spin–orbit coupling a gap in r²SCAN+rVV10 is usually too narrow, so it needn't be nearer the real one than the gap without."], "caution": "Some of these results are doubtful; see the notes after them.", "values": {"magnetic_order": "antiferromagnetic", "kind_of_order_is_decided_in_this_method": true, "net_moment_μB_per_formula_unit": 0.0, "site_moments_μB": {"Pu": [4.69, -4.69], "S1": [0.04, -0.04], "S2": [0.04, -0.04, 0.0]}, "with_spin_orbit": {"sizes_of_spin_moments_μB": {"Pu": 4.51}}, "without_it_on_the_same_k_points": {"sizes_of_spin_moments_μB": {"Pu": 4.69}}, "list_of_orders": [{"order": "the ground state's order (spins opposed in none of the Pu–Pu pairs at 3.97 Å, half at 4.00 Å and half at 8.04 Å)", "energy_meV_per_magnetic_atom": -0.8}, {"order": "spins opposed in none of the Pu–Pu pairs at 3.97 Å, none at 4.00 Å and all at 8.04 Å", "energy_meV_per_magnetic_atom": -0.1}, {"order": "parallel spins", "energy_meV_per_magnetic_atom": 0}, {"order": "spins opposed in all of the Pu–Pu pairs at 3.97 Å, none at 4.00 Å and all at 8.04 Å", "energy_meV_per_magnetic_atom": 1.2}]}, "structure": {"cell": {"a": 6.972, "b": 11.867, "c": 8.056, "beta": 106.96}, "sites": [["Rb", "4g", 0, 0.1707, 0], ["Pu", "4h", 0, 0.3339, 0.5], ["Zr", "2c", 0, 0, 0.5], ["S", "4i", 0.2456, 0, 0.3125], ["S", "8j", 0.2208, 0.1565, 0.6882]], "relaxed_in": "r²SCAN+rVV10", "starting_structure": "a calculated one from the Alexandria database"}, "ground_state": {"method": "r²SCAN+rVV10", "program": "dft", "energy_above_hull_meV_per_atom": 11}, "notes_on_the_results": {"notes": ["By their coarse meshes of k-points, the list's energies can be several meV off.", "Spins are parallel out to 3.94 Å, and opposed in half of the Pu–Pu pairs at 4.01 Å. The spins form (110) layers 1.9 to 3.9 Å apart, two up and two down.", "This is the lowest state found from 11 collinear starts. The list's distances and energies, per Pu, are from rougher runs with fewer k-points, on the structure relaxed from parallel spins. With the two compared states relaxed and with the full k-points, this state lies 5.5 meV per Pu below parallel spins. The list leaves out further states, from +1.5 up.", "In its magnetic order, a distortion strains the crystal by up to 0.3%, which is averaged out in the structure that is given."]}}